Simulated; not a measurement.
{"formula": "Sc4Pt2CuAu", "space_group": "R-3m", "property": "orbital make-up of the electronic states", "method": {"name": "r²SCAN, with Löwdin's projections of the states", "program": "our DFT code", "known_error": "In our tests on 61 crystals, our DFT code and VASP agreed within 0.05 eV on a centre and 1 point on a share nine times in ten, but another choice of orbitals often changes a share by 10 to 60% of itself, and typically moves a centre by 0.1 eV, or by 0.3 for an early metal's d and 0.7 for a metal's p."}, "notes": ["Our DFT code projects the states on free atoms' orbitals, made orthogonal by Löwdin's method, and our own script averages over energy, so counts and shares are approximate.", "A shell's centre is the mean energy of the middle 80% of its filled states, over all its element's atoms, and its marks are the means around their 10% and 90% points. Its count includes its share of the bonds, so a formally empty shell has one too.", "Energies are from the Fermi level, and states are counted down to −12 eV, or −17 for Sc 3d. A shell may have gaps between its marks, so its centre is a mean and needn't be a level. Weight in a distant band can pull a mark far out, and the centre too.", "Densities of states are of both spins, and are converged to about 5%, except beside narrow peaks and in dips. Those at the Fermi level are averaged over about 0.1 eV, so beside a steep edge they take in its tail.", "The rest of the states lies in shells that aren't named, such as most elements' outer s, or in no orbital, as between the atoms. Most metals' empty p shells aren't projected on, so their neighbours' counts and shares take in part of that weight.", "The d shell of Sc is wide enough to take in part of the neighbours' states, so its weight in the filled states and at the Fermi level can be too high.", "These states are calculated without spin–orbit coupling, which would split Au 5d and Pt 5d."], "values": {"filled_shells": {"Sc 3d": {"electrons_per_atom": 1.9, "centre_eV": -2.61, "lower_mark_eV": -5.4, "upper_mark_eV": -0.3}, "Pt 5d": {"electrons_per_atom": 9.0, "centre_eV": -3.8, "lower_mark_eV": -4.8, "upper_mark_eV": -2.6}, "Cu 3d": {"electrons_per_atom": 9.7, "centre_eV": -3.23, "lower_mark_eV": -4.1, "upper_mark_eV": -2.5}, "Au 5d": {"electrons_per_atom": 9.6, "centre_eV": -5.45, "lower_mark_eV": -5.9, "upper_mark_eV": -3.9}}, "states_at_the_fermi_level_per_eV_per_atom": 0.62, "mean_states_per_eV_per_atom_in_ranges_from_the_fermi_level": {"−1.5 to 0 eV": 0.48, "−0.3 to 0 eV": 0.55, "0 to 0.3 eV": 0.66, "0 to 1.5 eV": 1.06}, "shares_at_the_fermi_level_percent": {"Sc 3d": 55, "Pt 5d": 9, "Au 5d": 3, "Cu 3d": 2, "the rest": 32}, "states_at_the_fermi_level_per_eV_per_atom_of_its_element": {"Sc 3d": 0.68, "Pt 5d": 0.22, "Cu 3d": 0.11, "Au 5d": 0.13}}, "structure": {"cell": {"a": 4.649, "c": 23}, "sites": [["Sc", "6c", 0, 0, 0.1226], ["Sc", "6c", 0, 0, 0.3734], ["Pt", "6c", 0, 0, 0.2534], ["Cu", "3a", 0, 0, 0], ["Au", "3b", 0, 0, 0.5]], "relaxed_in": "r²SCAN", "starting_structure": "a calculated one from the Alexandria database"}, "ground_state": {"method": "r²SCAN", "program": "our DFT code", "energy_above_hull_meV_per_atom": 17, "magnetic_order": "none"}, "notes_on_the_results": {"notes": ["Within 1.5 eV of the Fermi level the density of states, per eV and atom and averaged over about 0.1 eV, is highest (1.62) at +1.45 eV. Within 1.5 eV of the Fermi level it is lowest (0.21) at the lower end of that range."]}, "run_times": {"this_property": ["Our DFT code, r²SCAN single point with density of states (8 atoms, 9×9×9 k-mesh, 17×17×17 k-mesh for the density of states): 33 s on 16 vCPUs (AMD EPYC)."]}}